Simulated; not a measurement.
{"material": "amorphous SiO₂/largely crystalline HfO₂ with an oxide layer of 75% Dy and 25% Tl", "family": "dipole layers between amorphous silica and largely crystalline hafnia", "design": {"dopant": "Tl", "codopant": "Dy", "share": 75}, "added_cations_1e14_per_cm2": {"Dy": 5.44, "Tl": 1.81}, "method": "Learned potentials made this structure. NEP89 quenched the two films, and PET-MAD relaxed them, and then, with every mass set to 25 u, melted the middle of the stack at 5000 K, held it at 3200 K for 4.5 ps, cooled it to 1400 K in 9 ps and then to 100 K, and relaxed it. r²SCAN in our DFT code at 500 eV (PAW, Γ point, dipole correction) then relaxed it for up to 12 steps, towards 0.12 eV/Å. Atoms tagged 0 stayed where the potentials put them, and those tagged 2 moved as one body. The undoped stacks' and crystalline oxides' values were calculated beforehand in our DFT code, with the same PAW files. A threshold shift is the vacuum step of a blank, which is the same stack with a layer of HfO₂, less this stack's. The learned potential is poor for open 4f shells, so it melted Y in place of Dy, and only the DFT relaxation tells the two apart. There Dy is trivalent, with its 4f electrons held in the core, so their levels are left out of the gap.", "check_against_measurements": "This method missed its check: for six elements, differences between mean shifts were 0.32 V off, where 0.25 was allowed and predicting no change gives 0.44. That supports a large change's direction, and not its size. The other quantities are unchecked. Measured with Dy alone, in other stacks: about −0.25 V from a 1 nm cap, of which an unknown share reached the interface (Van Elshocht et al., Journal of Vacuum Science and Technology B 27, 209, 2009). No measured shift was compared for Tl.", "limits": "There is no silicon channel, gate metal or fixed charge, and the layer was put at the interface by hand. The potentials have no explicit long-range electrostatics. PET-MAD's energies favour large dipoles more than r²SCAN's do, so it probably exaggerates differences between layers. The slab's free faces can set its gap. The melt's height is fixed by an assumed volume for each oxide, which the added thickness mostly repeats.", "note": "This is one small glass. Its step scatters from glass to glass by 0.6 to 1.2 V, depending on the layer, so only the mean of many is a prediction. A state's shares are as our DFT code divides it among the atoms, and another division would give other shares.", "caution": "Some of these results are doubtful; see the notes after them.", "zero_of_the_shifts": "The blank only adds HfO₂ to HfO₂, which should shift nothing, yet its vacuum step lies 0.26 ± 0.05 V from that of the stack with no layer, for an unknown cause. So the zero of these shifts is unsure by about that much, and those from the blank were mostly more negative than the measured ones.", "threshold_shift_of_all_cells_V": {"mean": -0.504, "standard_error": 0.078, "cells": 124, "mean_from_the_stack_with_no_layer": -0.222}, "r2SCAN": {"vacuum_step_hafnia_less_silica_eV": -0.612, "slab_gap_eV": 3.858, "highest_filled_state_shares": {"Si": 0.0, "O": 0.93, "Hf": 0.04, "Dy": 0.01, "Tl": 0.03}, "lowest_empty_state_shares": {"Si": 0.01, "O": 0.37, "Hf": 0.02, "Dy": 0.07, "Tl": 0.52}, "threshold_shift_V": -0.989, "largest_force_left_eV_per_angstrom": 0.161, "dopants": {"Dy": {"effective_coordination_number": 5.09, "oxygen_bond_angstrom": 2.233, "share_of_its_oxygens_on_Si": 0.44, "share_of_its_oxygens_on_Hf": 0.6}, "Tl": {"effective_coordination_number": 2.8, "oxygen_bond_angstrom": 2.628, "share_of_its_oxygens_on_Si": 0.43, "share_of_its_oxygens_on_Hf": 0.57}}, "Si_O_Si_bridges": 42, "oxygens_on_one_Si": 11, "O_O_bonds": 0}, "structure_from_the_learned_potentials": {"cell_angstrom": [10.5, 10.5, 29.0], "elements": "Si Si Si Si O Si O O O O O O O O Si O Si O O O O Si Si O Si O Si Si O Si O Si O O Si O O Si Si O Si O O O Si O Si O O O O O O O O Si O O O Si O O O O O O Si O O O Si O O O O Hf Hf Hf O O Hf O Hf O Hf O O Hf O O Hf Hf O O Hf Hf O O Hf Hf O O O O Hf O O Hf O Hf O O Hf O O O O O O O Hf O O O O Hf Hf O O O O O Hf Hf O O O O O O O O Hf Hf Dy O Dy O Dy O O Tl O Dy Dy Dy O O O O Tl O", "tags": "101101010100101010011001100100000010100100011100110111110010110101011110122222222111122111122121111111221112212121212212111211212211122212122222111111111111111111", "positions_angstrom": [[5.145, 10.071, 12.046], [0.029, 0.477, 6.281], [6.853, 5.968, 13.482], [1.844, 1.941, 11.428], [0.359, 4.674, 5.642], [9.384, 2.419, 11.124], [9.82, 3.483, 7.664], [8.302, 1.29, 11.695], [0.684, 6.24, 7.851], [6.68, 9.575, 11.701], [0.181, 1.954, 5.629], [3.672, 9.9, 7.933], [0.563, 5.372, 10.493], [10.15, 7.222, 5.653], [3.135, 2.782, 9.031], [7.643, 7.976, 5.731], [10.321, 6.177, 9.224], [6.54, 6.491, 7.529], [8.519, 3.264, 5.361], [4.4, 10.097, 10.547], [1.177, 8.509, 11.98], [5.299, 6.483, 8.541], [2.772, 0.63, 7.332], [0.541, 5.287, 13.672], [8.183, 10.096, 11.519], [7.267, 3.893, 7.583], [9.726, 9.904, 8.802], [2.005, 4.702, 10.771], [4.418, 3.445, 8.032], [9.18, 8.419, 6.157], [9.658, 9.838, 5.482], [4.358, 3.107, 6.462], [4.987, 6.878, 5.45], [2.139, 1.494, 8.56], [0.4, 3.761, 13.353], [1.559, 10.446, 6.489], [4.272, 9.069, 12.974], [0.732, 6.16, 6.221], [6.57, 6.749, 5.94], [5.14, 8.013, 9.103], [3.713, 6.039, 6.113], [9.44, 8.628, 7.776], [3.912, 6.239, 7.717], [5.58, 6.138, 12.41], [3.969, 9.09, 9.349], [3.356, 5.37, 11.314], [8.556, 4.02, 8.538], [9.779, 0.637, 7.726], [5.342, 0.956, 12.835], [0.715, 2.706, 14.51], [2.232, 6.563, 5.72], [0.353, 1.879, 10.69], [5.512, 5.499, 9.781], [9.054, 9.472, 12.729], [8.588, 3.176, 9.931], [1.146, 8.567, 10.375], [7.074, 5.351, 5.29], [8.817, 5.601, 8.861], [9.562, 3.34, 12.463], [9.993, 3.36, 6.052], [10.372, 7.598, 9.98], [1.976, 0.914, 12.578], [3.708, 4.437, 5.765], [0.66, 9.894, 9.571], [3.584, 1.677, 6.373], [1.636, 3.558, 12.037], [7.146, 3.866, 5.958], [3.221, 2.223, 10.581], [2.617, 8.254, 9.78], [8.603, 9.956, 9.954], [5.038, 5.099, 11.291], [5.812, 2.971, 5.728], [1.295, 6.638, 17.594], [0.622, 6.818, 23.657], [7.626, 6.817, 23.65], [4.125, 0.198, 22.179], [5.875, 2.863, 23.28], [7.625, 0.2, 22.181], [5.875, 4.334, 21.887], [9.377, 6.862, 21.694], [9.374, 2.862, 23.286], [9.631, 8.683, 18.022], [2.421, 6.463, 19.464], [7.678, 2.876, 19.151], [0.385, 1.696, 16.258], [5.876, 6.861, 21.694], [9.376, 4.334, 21.896], [5.793, 1.161, 19.466], [2.346, 4.585, 18.565], [1.593, 7.954, 14.782], [7.792, 2.526, 16.879], [7.626, 5.448, 22.177], [7.621, 4.011, 23.707], [1.968, 9.48, 17.467], [0.625, 5.45, 22.182], [6.191, 4.539, 18.981], [9.21, 0.973, 17.734], [7.429, 5.532, 20.134], [0.643, 8.272, 16.519], [2.182, 9.65, 19.368], [4.86, 2.936, 19.208], [1.858, 1.894, 17.448], [2.372, 1.614, 21.697], [2.374, 9.586, 21.896], [7.867, 9.715, 18.282], [0.506, 5.677, 20.044], [5.83, 9.524, 18.873], [0.623, 0.2, 22.183], [5.877, 1.611, 21.697], [5.69, 7.603, 19.677], [2.371, 6.865, 21.699], [9.43, 7.75, 15.346], [4.125, 5.449, 22.178], [6.943, 4.439, 14.022], [4.127, 6.815, 23.653], [7.921, 1.587, 15.085], [9.374, 9.585, 21.891], [4.126, 4.008, 23.705], [3.649, 8.132, 19.43], [5.876, 9.583, 21.89], [9.4, 1.806, 19.633], [7.755, 8.149, 19.654], [7.723, 0.427, 20.063], [0.624, 1.568, 23.658], [7.307, 9.0, 16.507], [9.605, 7.264, 19.553], [2.375, 2.862, 23.283], [3.856, 0.48, 19.948], [7.623, 9.259, 23.707], [0.622, 9.26, 23.708], [0.669, 0.46, 20.024], [0.997, 8.129, 19.853], [0.326, 4.699, 18.114], [2.374, 8.113, 23.284], [4.126, 9.257, 23.707], [0.625, 4.011, 23.71], [6.856, 4.276, 17.069], [7.625, 1.568, 23.656], [4.343, 5.692, 20.044], [4.124, 1.566, 23.652], [2.375, 4.335, 21.894], [9.374, 1.614, 21.7], [5.875, 8.111, 23.28], [9.374, 8.112, 23.28], [2.548, 2.574, 19.431], [5.958, 6.51, 18.073], [7.595, 6.636, 16.507], [9.234, 5.954, 18.045], [8.567, 9.884, 14.882], [6.393, 6.871, 14.767], [0.286, 3.164, 19.46], [3.77, 6.244, 14.597], [2.243, 4.096, 9.286], [6.745, 2.562, 13.062], [2.306, 9.55, 13.533], [10.144, 7.226, 13.289], [6.516, 1.075, 17.573], [8.236, 6.462, 12.839], [0.125, 10.322, 15.507], [9.781, 3.37, 16.862], [4.871, 9.656, 16.388], [5.529, 3.634, 11.622]]}, "structure_after_r2SCAN": {"cell_angstrom": [10.5, 10.5, 29.0], "elements": "Si Si Si Si O Si O O O O O O O O Si O Si O O O O Si Si O Si O Si Si O Si O Si O O Si O O Si Si O Si O O O Si O Si O O O O O O O O Si O O O Si O O O O O O Si O O O Si O O O O Hf Hf Hf O O Hf O Hf O Hf O O Hf O O Hf Hf O O Hf Hf O O Hf Hf O O O O Hf O O Hf O Hf O O Hf O O O O O O O Hf O O O O Hf Hf O O O O O Hf Hf O O O O O O O O Hf Hf Dy O Dy O Dy O O Tl O Dy Dy Dy O O O O Tl O", "tags": "101101010100101010011001100100000010100100011100110111110010110101011110122222222111122111122121111111221112212121212212111211212211122212122222111111111111111111", "positions_angstrom": [[5.177, 10.076, 12.004], [0.029, 0.477, 6.281], [6.715, 6.1, 13.525], [1.798, 2.077, 11.516], [0.359, 4.674, 5.642], [9.34, 2.482, 11.121], [9.82, 3.483, 7.664], [8.229, 1.373, 11.671], [0.684, 6.24, 7.851], [6.649, 9.538, 11.511], [0.181, 1.954, 5.629], [3.672, 9.9, 7.933], [0.501, 5.38, 10.415], [10.15, 7.222, 5.653], [3.116, 2.79, 9.048], [7.643, 7.976, 5.731], [10.291, 6.216, 9.198], [6.54, 6.491, 7.529], [8.519, 3.264, 5.361], [4.344, 10.133, 10.545], [1.151, 8.606, 11.934], [5.299, 6.483, 8.541], [2.772, 0.63, 7.332], [0.438, 5.67, 13.354], [8.105, 10.192, 11.379], [7.267, 3.893, 7.583], [9.726, 9.904, 8.802], [1.957, 4.797, 10.714], [4.418, 3.445, 8.032], [9.18, 8.419, 6.157], [9.658, 9.838, 5.482], [4.358, 3.107, 6.462], [4.987, 6.878, 5.45], [2.139, 1.494, 8.56], [0.247, 4.128, 13.215], [1.559, 10.446, 6.489], [4.306, 9.119, 12.957], [0.732, 6.16, 6.221], [6.57, 6.749, 5.94], [5.126, 8.017, 9.109], [3.713, 6.039, 6.113], [9.44, 8.628, 7.776], [3.912, 6.239, 7.717], [5.493, 6.196, 12.394], [3.953, 9.096, 9.347], [3.26, 5.56, 11.224], [8.556, 4.02, 8.538], [9.779, 0.637, 7.726], [5.612, 0.91, 12.834], [0.462, 3.197, 14.48], [2.232, 6.563, 5.72], [0.316, 1.919, 10.773], [5.503, 5.512, 9.786], [8.996, 9.607, 12.557], [8.532, 3.162, 9.901], [1.13, 8.578, 10.344], [7.074, 5.351, 5.29], [8.817, 5.601, 8.861], [9.433, 3.535, 12.359], [9.993, 3.36, 6.052], [10.331, 7.638, 9.955], [1.965, 1.135, 12.735], [3.708, 4.437, 5.765], [0.64, 9.926, 9.581], [3.584, 1.677, 6.373], [1.563, 3.715, 12.01], [7.146, 3.866, 5.958], [3.149, 2.258, 10.613], [2.593, 8.26, 9.738], [8.527, 10.069, 9.836], [4.902, 5.209, 11.272], [5.812, 2.971, 5.728], [0.57, 7.574, 17.362], [-0.133, 7.89, 23.326], [6.871, 7.89, 23.319], [3.37, 1.271, 21.848], [5.119, 3.936, 22.949], [6.87, 1.273, 21.85], [5.12, 5.406, 21.556], [8.622, 7.935, 21.363], [8.619, 3.935, 22.955], [8.874, 9.624, 17.655], [1.699, 7.522, 19.159], [6.955, 3.904, 18.775], [-0.284, 2.376, 16.173], [5.121, 7.934, 21.363], [8.62, 5.407, 21.565], [5.084, 2.205, 19.089], [1.64, 5.559, 18.274], [1.011, 8.57, 14.666], [7.153, 3.584, 16.386], [6.87, 6.521, 21.846], [6.866, 5.083, 23.376], [1.394, 10.366, 17.103], [-0.13, 6.523, 21.851], [5.469, 5.544, 18.641], [8.504, 1.944, 17.477], [6.647, 6.596, 19.798], [-0.008, 9.192, 16.275], [1.464, 10.775, 18.985], [4.137, 3.965, 18.852], [1.138, 2.493, 17.479], [1.616, 2.687, 21.366], [1.619, 10.659, 21.565], [7.152, 10.754, 17.893], [-0.19, 6.729, 19.753], [5.093, 10.587, 18.438], [-0.132, 1.273, 21.852], [5.122, 2.684, 21.366], [4.929, 8.638, 19.329], [1.616, 7.938, 21.368], [8.845, 8.449, 15.143], [3.37, 6.522, 21.847], [6.682, 4.595, 14.232], [3.371, 7.888, 23.322], [7.569, 2.185, 14.882], [8.619, 10.658, 21.56], [3.37, 5.081, 23.374], [2.914, 9.214, 19.158], [5.12, 10.656, 21.559], [8.656, 2.846, 19.32], [7.005, 9.168, 19.241], [6.976, 1.451, 19.714], [-0.131, 2.641, 23.326], [6.614, 9.918, 16.135], [8.911, 8.306, 19.262], [1.62, 3.935, 22.952], [3.151, 1.536, 19.637], [6.868, 10.332, 23.376], [-0.134, 10.333, 23.377], [-0.124, 1.469, 19.738], [0.275, 9.213, 19.47], [-0.352, 5.66, 17.837], [1.618, 9.186, 22.953], [3.37, 10.33, 23.376], [-0.13, 5.084, 23.379], [6.176, 5.322, 16.77], [6.87, 2.641, 23.325], [3.598, 6.751, 19.724], [3.369, 2.639, 23.321], [1.62, 5.408, 21.563], [8.619, 2.686, 21.369], [5.12, 9.184, 22.949], [8.619, 9.185, 22.949], [1.849, 3.602, 19.226], [5.145, 7.528, 17.724], [7.027, 7.671, 16.451], [8.548, 6.886, 17.847], [7.984, 10.471, 14.501], [6.183, 7.2, 14.585], [-0.433, 4.19, 19.211], [3.813, 6.589, 14.756], [2.243, 4.12, 9.267], [6.689, 2.801, 12.916], [2.307, 9.67, 13.417], [9.897, 7.624, 13.305], [5.83, 2.15, 17.161], [8.134, 6.44, 12.897], [-0.631, 11.058, 15.377], [9.182, 4.252, 16.539], [4.246, 10.846, 16.067], [5.243, 3.712, 11.639]]}, "notes_on_the_results": {"known_limit": "Where our DFT code holds a lanthanide's 4f shell in the core, it uses pslibrary's PAW files with an added f projector. That projector was set by agreement with VASP, so a repeat in VASP isn't wholly independent. "}, "run_times": ["melt and quench of 2 cells with the learned potential PET-MAD, 64 runs (162 atoms): 2,609 to 7,715 s each on 4 vCPUs (AMD EPYC, Intel Xeon).", "r²SCAN relaxation in our DFT code, 124 runs (162 atoms): 99 to 851 s each on 16 vCPUs (AMD EPYC, Intel Xeon).", "HSE06 single point in our DFT code, 4 runs (162 atoms): 441 to 795 s each on 16 vCPUs (AMD EPYC, Intel Xeon)."]}